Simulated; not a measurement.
{"formula": "MgPd2Cu", "space_group": "I4/mmm", "property": "plasma frequency and Fermi velocity", "method": {"name": "r²SCAN", "program": "The DFT code and BoltzTraP2 26.3.1", "known_error": "In our tests on 28 metals, its plasma frequencies missed the measured ones by 13% in the median and were mostly too high, most of all in the magnets Fe and FeSn, at 1.7 and 2.6 times the measured."}, "notes": ["BoltzTraP2 interpolated the bands from 444 irreducible k-points. The sums over the Fermi surface are at 300 K, without spin–orbit coupling. The plasma frequency is Drude's, unscreened. All electrons are taken to have one mean free path λ, which isn't calculated. Correlations that make electrons heavier are left out."], "values": {"plasma_frequency_eV": 5.46, "rms_fermi_velocity_1e5_m_per_s": 9.18, "resistivity_times_mean_free_path_1e-16_ohm_m2": 15.5, "lowest_plasma_frequency_eV": 5.2, "highest_plasma_frequency_eV": 5.59, "resistivity_times_mean_free_path_along_best_axis_1e-16_ohm_m2": 15.0, "resistivity_times_mean_free_path_along_worst_axis_1e-16_ohm_m2": 16.7}, "structure": {"cell": {"a": 4.29, "c": 12.338}, "sites": [["Mg", "4e", 0, 0, 0.1275], ["Pd", "4c", 0, 0.5, 0], ["Pd", "4d", 0, 0.5, 0.25], ["Cu", "4e", 0, 0, 0.3771]], "relaxed_in": "r²SCAN", "starting_structure": "a calculated one, made by putting other elements into a structure from the Materials Project or the Crystallography Open Database and relaxing it with the learned potential PET-OMat"}, "ground_state": {"method": "r²SCAN", "program": "dft", "energy_above_hull_meV_per_atom": 0, "magnetic_order": "none"}, "notes_on_the_results": {"notes": ["The plasma frequency is 5.59 eV in the ab plane and 5.20 along c, with a root mean square of 5.46. On their own k-mesh, these sums have 0.19 states per eV and atom at the Fermi level.", "The resistivity times λ is 15.0 × 10⁻¹⁶ Ω m² in the ab plane and 16.7 along c, with a harmonic mean of 15.5."]}, "run_times": {"this_property": ["r²SCAN single point with band energies, 2 runs (8 atoms, 400 k-points): 15 s (bands at 87 k-points) and 21 s (bands at 180 k-points) on 4 vCPUs (AMD EPYC).", "r²SCAN single point with band energies, 3 runs (8 atoms, 400 k-points): from 12 s to 13 s (both of those: bands at 320 k-points) on 16 vCPUs (AMD EPYC), summing to 38 s.", "BoltzTraP2, band interpolation and Boltzmann transport, 3 runs (8 atoms, 7 bands): from 13 s (87 irreducible k-points) to 17 s (444 irreducible k-points) on 4 vCPUs (AMD EPYC), summing to 47 s.", "Together these used 16 vCPU-minutes."]}}